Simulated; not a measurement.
{"formula": "C16H4AgCl4N8", "space_group": "I4_1/a", "property": "orbital make-up of the electronic states", "method": {"name": "r²SCAN+rVV10, with Löwdin's projections of the states", "program": "our DFT code", "known_error": "In our tests on 61 crystals, our DFT code and VASP agreed within 0.05 eV on a centre and 1 point on a share nine times in ten, but another choice of orbitals often changes a share by 10 to 60% of itself, and typically moves a centre by 0.1 eV, or by 0.3 for an early metal's d and 0.7 for a metal's p."}, "notes": ["Our DFT code projects the states on free atoms' orbitals, made orthogonal by Löwdin's method, and our own script averages over energy, so counts and shares are approximate.", "A shell's centre is the mean energy of the middle 80% of its filled states, over all its element's atoms, and its marks are the means around their 10% and 90% points. Its count includes its share of the bonds, so a formally empty shell has one too.", "Energies are from the Fermi level, and states are counted down to −12 eV. A shell may have gaps between its marks, so its centre is a mean and needn't be a level. Weight in a distant band can pull a mark far out, and the centre too.", "Densities of states are of both spins, and are converged to about 5%, except beside narrow peaks and in dips. Those at the Fermi level are averaged over about 0.1 eV, so beside a steep edge they take in its tail.", "The rest of the states lies in shells that aren't named, such as most elements' outer s, or in no orbital, as between the atoms. Most metals' empty p shells aren't projected on, so their neighbours' counts and shares take in part of that weight."], "caution": "Some of these results are doubtful; see the notes after them.", "structure": {"origin_choice": 2, "cell": {"a": 22.134, "c": 3.663}, "sites": [["Ag", "4a", 0, 0.25, 0.125], ["C", "16f", 0.021, 0.0574, 0.8972], ["C", "16f", 0.0383, 0.4616, 0.7928], ["C", "16f", 0.0581, 0.0209, 0.0945], ["C", "16f", 0.0606, 0.3743, 0.4864], ["N", "16f", 0.0536, 0.3251, 0.3775], ["N", "16f", 0.0752, 0.4281, 0.5916], ["H", "16f", 0.0359, 0.1021, 0.8168], ["Cl", "16f", 0.1291, 0.0443, 0.2115]], "relaxed_in": "r²SCAN+rVV10", "starting_structure": "a measured one from the Crystallography Open Database"}, "values": {"filled_shells": {"Ag 4d": {"electrons_per_atom": 9.7, "centre_eV": -2.04, "lower_mark_eV": -5.0, "upper_mark_eV": -0.9}, "C 2p": {"electrons_per_atom": 2.3, "centre_eV": -5.88, "lower_mark_eV": -9.8, "upper_mark_eV": -2.1}, "N 2p": {"electrons_per_atom": 3.5, "centre_eV": -4.26, "lower_mark_eV": -7.9, "upper_mark_eV": -1.5}, "H 1s": {"electrons_per_atom": 0.6, "centre_eV": -6.67, "lower_mark_eV": -10.3, "upper_mark_eV": -4.6}, "Cl 3p": {"electrons_per_atom": 5.0, "centre_eV": -3.83, "lower_mark_eV": -7.1, "upper_mark_eV": -2.0}}, "states_at_the_fermi_level_per_eV_per_atom": 0.14, "mean_states_per_eV_per_atom_in_ranges_from_the_fermi_level": {"−1.5 to 0 eV": 0.19, "−0.3 to 0 eV": 0.1, "0 to 0.3 eV": 0.1, "0 to 1.5 eV": 0.061}, "shares_at_the_fermi_level_percent": {"N 2p": 52, "C 2p": 33, "Ag 4d": 7, "Cl 3p": 6, "the rest": 2}, "states_at_the_fermi_level_per_eV_per_atom_of_its_element": {"Ag 4d": 0.31, "C 2p": 0.098, "N 2p": 0.31, "H 1s": 0.0, "Cl 3p": 0.065}}, "ground_state": {"method": "r²SCAN+rVV10", "program": "our DFT code", "energy_above_hull_meV_per_atom": 403, "magnetic_order": "none"}, "notes_on_the_results": {"notes": ["What a shell has below the lowest energy that is counted, as in the 2s bands of N, O and F, is left out, so its count can be short. That limit may run through a band here, so the marks and centres of H 1s may depend on it.", "Within 1.5 eV of the Fermi level the density of states, per eV and atom and averaged over about 0.1 eV, is highest (0.67) at the lower end of that range. Within 1.5 eV of the Fermi level it is lowest (0.000) at the upper end of that range.", "The remaining notes are on the crystal's structure and ground state.", "The ground state's Fermi level lies about 0.2 eV above a gap of about 0.4 eV, with 2 electrons between them for every 66 atoms, and about 0.8 eV below a gap of about 2.2 eV, with 6 holes between them for every 66 atoms."]}, "run_times": {"this_property": ["Our DFT code, r²SCAN+rVV10 single point with density of states (66 atoms, 10×10×10 k-mesh, 18×18×18 k-mesh for the density of states): 33 min on 16 vCPUs (AMD EPYC)."]}}